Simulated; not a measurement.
{"formula": "Rb2MnNp2S6", "space_group": "C2/m", "property": "magnetic ground state among collinear orders", "method": {"name": "r²SCAN+rVV10", "program": "dft", "known_error": "On compounds of Ce, Yb and the actinides in our tests, it told rightly whether a magnet has a net moment or is an antiferromagnet in 29 of 41, and gave moments to 30 of 43 that have no magnetic order."}, "notes": ["The moments are spins alone, and a site's is that within a sphere whose radius is about 0.4 of its atom's shortest bond.", "A label such as S2 counts that element's sites, in the structure's order.", "The values with spin–orbit coupling rest on a further run, with no atom moved and the spins started along c. All the others leave it out. A small change in an actinide's spin doesn't show that the coupling matters little.", "A partly filled 5f shell has several states in r²SCAN, and a calculation can end in one that is up to 0.1 eV per atom above the lowest, with another gap and another ranking of the magnetic orders.", "The moments on neptunium are the spins alone, without the orbital moment, which opposes the spin and is usually as large or larger. The real moments on neptunium, and their order, may be quite different, or they may vanish.", "The fillings of the 5f orbitals in these states weren't compared, so some of the difference between them may not be a coupling of the spins.", "r²SCAN puts the filled 5f levels of neptunium too high and the empty ones too low, so the real gap may be much wider than r²SCAN's.", "With spin–orbit coupling a gap in r²SCAN+rVV10 is usually too narrow, so it needn't be nearer the real one than the gap without."], "caution": "Some of these results are doubtful; see the notes after them.", "structure": {"cell": {"a": 6.809, "b": 11.775, "c": 8.071, "beta": 105.98}, "sites": [["Rb", "4g", 0, 0.1642, 0], ["Mn", "2c", 0, 0, 0.5], ["Np", "4h", 0, 0.3337, 0.5], ["S", "4i", 0.2644, 0, 0.316], ["S", "8j", 0.2265, 0.1656, 0.6867]], "relaxed_in": "r²SCAN+rVV10", "starting_structure": "a calculated one from the Alexandria database"}, "values": {"magnetic_order": "antiferromagnetic", "kind_of_order_is_decided_in_this_method": true, "net_moment_μB_per_formula_unit": 0.0, "site_moments_μB": {"Mn": [4.39, -4.39], "Np": [2.92, -2.92], "S2": [0.08, -0.08, 0.02, -0.02]}, "with_spin_orbit": {"sizes_of_spin_moments_μB": {"Mn": 4.39, "Np": 2.75}}, "without_it_on_the_same_k_points": {"sizes_of_spin_moments_μB": {"Mn": 4.39, "Np": 2.92}}, "list_of_orders": [{"order": "the ground state's order (spins opposed in 2/3 of the Mn–Np pairs at 3.92 Å and all of the Mn–Mn pairs at 8.07 Å)", "energy_meV_per_magnetic_atom": -101}, {"order": "spins opposed in 2/3 of the Mn–Np pairs at 3.92 Å and none of the Mn–Mn pairs at 8.07 Å", "energy_meV_per_magnetic_atom": -101}, {"order": "spins opposed in 1/3 of the Mn–Np pairs at 3.92 Å and none of the Mn–Mn pairs at 8.07 Å", "energy_meV_per_magnetic_atom": -96}, {"order": "parallel spins", "energy_meV_per_magnetic_atom": 0}, {"order": "spins opposed in all of the Mn–Np pairs at 3.92 Å and all of the Mn–Mn pairs at 8.07 Å", "energy_meV_per_magnetic_atom": 35}, {"order": "Mn opposed to Np (spins opposed in all of the Mn–Np pairs at 3.92 Å and none of the Mn–Mn pairs at 8.07 Å)", "energy_meV_per_magnetic_atom": 35}]}, "ground_state": {"method": "r²SCAN+rVV10", "program": "dft", "energy_above_hull_meV_per_atom": 34}, "notes_on_the_results": {"notes": ["By their coarse meshes of k-points, the list's energies can be several meV off.", "Spins are opposed in all of the Np–Np pairs at 3.92 Å and in 2/3 of the Mn–Np pairs at 3.93 Å. The spins form alternating (1 1 −1) layers, 1.8 Å apart.", "This is the lowest state found from 13 collinear starts. The list's distances and energies, per Mn or Np atom, are from rougher runs with fewer k-points, on the structure relaxed from parallel spins. With the two compared states relaxed and with the full k-points, this state lies 103 meV per Mn or Np atom below parallel spins. The list leaves out further states, from −96 up. In the list, the states at 0 and +35 are metals."]}}